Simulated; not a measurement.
{"formula": "Fe2SiO4", "space_group": "Pmc2_1", "property": "the elastic constants, and the bulk, shear and Young's moduli", "method": {"name": "small strains, starting from the crystal as relaxed in revPBE+D3", "program": "our DFT code", "run_in": "revPBE+D3", "as_run": ["Our DFT code strained the relaxed crystal, in revPBE+D3."], "in_general": "The cell is strained slightly along each independent direction, its atoms are relaxed, and the elastic constants are read from the stresses, in the ground state's own method and magnetic order. The moduli are Hill's means for a dense polycrystal at 0 K. They say how a perfect crystal gives at first, and nothing of when it yields or breaks. Our DFT code, VASP or ABINIT gives the forces and stresses, and our own scripts fit the constants to them. Outside our DFT code they also relax the atoms, and they correct VASP's stress for its cutoff.", "caveats": ["The ground state's runs didn't search the filling of the open d or f shell, so a state of lower energy, perhaps with a gap, may have been missed."]}, "notes": ["Our DFT code strained the relaxed crystal, in revPBE+D3."], "caution": "Some of these results are doubtful; see the notes after them.", "structure": {"cell": {"a": 5.923, "b": 4.978, "c": 10.35}, "sites": [["Fe", "2a", 0, 0.2319, 0], ["Fe", "2b", 0.5, 0.266, 0.447], ["Fe", "4c", 0.2215, 0.2416, 0.7167], ["Si", "2a", 0, 0.3238, 0.3254], ["Si", "2b", 0.5, 0.184, 0.1289], ["O", "2a", 0, 0.0019, 0.8281], ["O", "2a", 0, 0.4314, 0.1728], ["O", "2b", 0.5, 0.0476, 0.2755], ["O", "2b", 0.5, 0.4884, 0.6289], ["O", "4c", 0.2193, 0.4719, 0.3932], ["O", "4c", 0.282, 0.0347, 0.0564]], "relaxed_in": "revPBE+D3", "starting_structure": "a measured one from the Crystallography Open Database"}, "values": {"bulk_modulus_in_GPa": null, "shear_modulus_in_GPa": null, "Young's_modulus_in_GPa": null}, "notes_on_the_results": {"notes": ["Stiffness: no reliable result. The energy jumps in a strained cell, as it does where the electrons end in another state, so the stresses give no reliable elastic constants.", "A linear fit to the stresses all the same gives, in GPa, C₁₁ = 168, C₁₂ = 99.8, C₁₃ = 65.0, C₂₂ = 248, C₂₃ = 102, C₃₃ = 150, C₄₄ = 47.7, C₅₅ = 33.9, C₆₆ = 38.5 (atoms relaxed under strains of about 2%, x along a and y in the plane of a and b, averaged over magnetic domains). Hill's mean of those gives a bulk modulus of 117 GPa and a shear modulus of 43.0 GPa. These numbers may be far off, and don't count as results."], "on_the_method": {"caveats": ["D3's coefficients change steeply with this crystal's size, which may have given it a false cell, energy, modulus or magnetic order."]}}, "run_times": {"this_calculation": ["Our DFT code, revPBE+D3 relaxation in a fixed cell for the elastic constants, 7 runs (28 atoms, 360 k-points, spin-polarised): from 13 min (8 steps) to 1.7 h (30 steps) on 16 vCPUs, summing to 5.1 h.", "Our DFT code, revPBE+D3 relaxation in a fixed cell for the elastic constants, unconverged, 2 runs (28 atoms, 360 k-points, spin-polarised, 30 steps): 1.8 to 3.0 h each on 16 vCPUs.", "Our DFT code, revPBE+D3 single point for the elastic constants, 3 runs (28 atoms, 360 k-points, spin-polarised): 2.6 to 11 min each on 16 vCPUs, summing to 21 min.", "Together these used 165 vCPU-hours."]}}